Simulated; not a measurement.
{"formula": "SiTe", "space_group": "Cmc2_1", "property": "phonon spectrum", "method": {"name": "harmonic phonons by finite displacements in r²SCAN+rVV10", "program": "The DFT code for the forces and phonopy 4.13 for the interpolation, with our own scripts for the force constants and sums", "known_error": "In our tests of r²SCAN on insulators without moments, the highest optical frequency at Γ, without any longitudinal shift, was typically 1.3% from the measured one (91 crystals) and the entropy at 298 K 1.2% (62), with nine in ten within about 6 and 4%, but one soft polar mode was 30% too low."}, "notes": ["The force constants are from frozen waves at 12 distinct wavevectors, on a superlattice that is at least 11 Å across.", "The LO–TO splitting is from Born charges and ε∞ found by perturbation theory with r²SCAN.", "The optical frequencies at Γ are without the shift of the longitudinal modes.", "The sums over the modes are given whether or not the crystal survives to each temperature, and leave out anharmonicity and thermal expansion.", "An instability between the calculated wavevectors could be missed, as could a weak one to a uniform strain.", "The Debye temperature is that of a Debye spectrum with the same mean frequency, and can lie far from the usual one, which rests on the sound waves.", "The dispersion's lines are in the reciprocal axes of the conventional cell, and run from Γ up to the wave that doubles the primitive cell. A point with * is interpolated, which is least sure for the lowest branches, and can make a real mode imaginary. At ζ = 0 the longitudinal modes have their shift for that direction.", "Wavevectors q are in the reciprocal axes of the conventional cell. After ≡ comes the shortest equivalent one.", "The values leave out spin–orbit coupling.", "The remaining notes are on the crystal's structure and ground state.", "Without spin–orbit coupling, a narrow gap in r²SCAN+rVV10 of a compound of Sb, Te, Hg or Tl can be too wide as well as too narrow."], "caution": "Some of these results are doubtful; see the notes after them.", "structure": {"cell": {"a": 3.839, "b": 14.692, "c": 4.066}, "sites": [["Si", "4a", 0, 0.0414, 0], ["Te", "4a", 0, 0.3496, 0.3936]], "relaxed_in": "r²SCAN+rVV10", "starting_structure": "a calculated one from the Alexandria database"}, "values": {"has_imaginary_modes": false, "highest_frequency_cm-1": 510, "optical_frequencies_at_gamma_cm-1": [58, 69, 88, 135, 306, 312, 340, 440, 508], "highest_longitudinal_frequency_at_gamma_cm-1": 510, "frequencies_at_zone_boundary_cm-1": {"q = (1, 0, 0) ≡ (0, 1, 0)": [24, 35, 38, 48, 71, 86, 136, 306, 310, 338, 442, 506], "q = (1/2, 1/2, 0)": [26, 47, 66, 74, 85, 120, 152, 275, 347, 362, 409, 498], "q = (1, 0, 1/2) ≡ (0, 1, 1/2)": [58, 58, 59, 59, 96, 96, 298, 298, 308, 308, 450, 450], "q = (0, 0, 1/2)": [61, 61, 66, 66, 89, 89, 292, 292, 307, 307, 447, 447], "q = (1/2, 1/2, 1/2)": [69, 69, 102, 102, 105, 105, 250, 250, 348, 348, 430, 430]}, "dispersion_cm-1": {"(ζ, 0, 0)": {"ζ = 0": [0, 0, 0, 58, 69, 88, 135, 312, 327, 340, 440, 508], "ζ = 1/4*": [37, 46, 49, 60, 76, 122, 137, 292, 338, 338, 417, 500], "ζ = 1/2": [26, 48, 66, 77, 83, 120, 152, 275, 347, 362, 409, 498], "ζ = 3/4*": [33, 34, 38, 48, 74, 125, 135, 292, 330, 342, 416, 498], "ζ = 1": [24, 35, 38, 48, 71, 86, 136, 306, 310, 338, 442, 506]}, "(0, ζ, 0)": {"ζ = 0": [0, 0, 0, 58, 69, 88, 135, 306, 312, 342, 440, 510], "ζ = 1/4*": [8, 13, 14, 57, 70, 88, 135, 306, 311, 341, 440, 509], "ζ = 1/2": [16, 24, 26, 53, 71, 87, 136, 306, 311, 340, 441, 508], "ζ = 3/4*": [22, 32, 35, 49, 71, 86, 136, 306, 310, 339, 441, 506], "ζ = 1": [24, 35, 38, 48, 71, 86, 136, 306, 310, 338, 442, 506]}, "(0, 0, ζ)": {"ζ = 0": [0, 0, 0, 58, 82, 88, 137, 306, 312, 340, 441, 508], "ζ = 1/8*": [11, 22, 38, 64, 87, 96, 150, 306, 311, 337, 438, 504], "ζ = 1/4*": [26, 40, 60, 77, 83, 99, 200, 306, 310, 327, 432, 492], "ζ = 3/8*": [44, 55, 71, 75, 86, 92, 255, 307, 308, 313, 433, 471], "ζ = 1/2": [61, 61, 66, 66, 89, 89, 292, 292, 307, 307, 447, 447]}}, "density_of_states": {"bin_width_cm-1": 40, "percent_of_modes": [4, 25, 20, 4, 2, 2, 6, 8, 13, 0, 8, 4, 5]}, "mean_frequency_cm-1": 208, "mean_frequency_by_element_cm-1": {"Si": 318, "Te": 98}, "debye_temperature_of_the_mean_frequency_K": 399, "widest_gap_cm-1": 37, "branch_groups": [{"branches": 10, "range_cm-1": [0, 363], "kinetic_energy_percent": {"Te": 60, "Si": 40}}, {"branches": 2, "range_cm-1": [400, 510], "kinetic_energy_percent": {"Si": 98}}], "zero_point_energy_meV_per_atom": 38.7, "vibrational_free_energy_meV_per_atom": {"50 K": 38, "100 K": 32, "200 K": 11, "298 K": -19, "600 K": -155, "1000 K": -392}, "vibrational_entropy_J_per_K_mol_atoms": {"50 K": 6.1, "100 K": 14.0, "200 K": 25.8, "298 K": 34.2, "600 K": 50.6, "1000 K": 63.1}, "isochoric_heat_capacity_J_per_K_mol_atoms": {"50 K": 8.9, "100 K": 14.1, "200 K": 19.9, "298 K": 22.2, "600 K": 24.2, "1000 K": 24.7}, "isochoric_specific_heat_at_298_K_J_per_g_K": 0.286, "mean_on_site_force_constant_N_per_m": {"Si": 193, "Te": 111}, "rms_displacement_along_one_axis_at_298_K_Å": {"Si": 0.11, "Te": 0.122}, "rms_displacement_along_one_axis_at_0_K_Å": {"Si": 0.052, "Te": 0.043}, "rms_displacement_by_axis_at_298_K_Å": {"Si": {"a": 0.101, "b": 0.12, "c": 0.109}, "Te": {"a": 0.103, "b": 0.122, "c": 0.14}}}, "ground_state": {"method": "r²SCAN+rVV10", "program": "dft", "energy_above_hull_meV_per_atom": 58, "magnetic_order": "none"}, "notes_on_the_results": {"notes": ["The zone's boundary is listed only where a wave doubles the cell. The softest mode there has 77% of its kinetic energy on Te and 23% on Si, and moves the atoms mostly along c. Si moves furthest.", "The displacements are rough, since they rest on long waves that slide layers, chains or molecules past one another."]}, "run_times": {"this_property": ["r²SCAN+rVV10 single point, 71 runs: from 11 s (4 atoms, 768 k-points) to 44 s (16 atoms, 192 k-points) on 16 vCPUs (AMD EPYC), summing to 31 min.", "r²SCAN DFPT permittivity and Born charges with their ground state (4 atoms, 336 k-points, further k-points of its own for the field's response): 66 s on 4 vCPUs (Intel Xeon 6975P-C).", "phonopy, phonon spectrum and thermal properties from given force constants (4 atoms): 2 s on 4 vCPUs (AMD EPYC).", "phonopy, phonon density of states from given force constants (4 atoms): 2 s on 4 vCPUs (AMD EPYC).", "phonopy, phonon dispersion from given force constants (4 atoms): 2 s on 4 vCPUs (AMD EPYC).", "Together these used 8.4 vCPU-hours."]}}